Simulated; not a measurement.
{"layers_of": "Cp", "formula": "C5H5", "series": "Only the coverage changes.", "abbreviations": {"Cp": "cyclopentadienyl, C5H5"}, "face": "θ-CuAl₂(001)", "about": "Part of a network of reactions for the thermal atomic layer deposition of CuAl2 on itself. The slab was cut from the crystal at rev-vdW-DF2's lattice (a = 6.044, c = 4.870 Å), and is 7.1 Å thick, with its lowest 55% of atoms held and Al outermost. In rev-vdW-DF2 it had the lowest surface energy of 29 endings of 9 low-index faces that aren't polar, each in its smallest cell, at chemical potentials midway between those of the film's equilibria with its two neighbouring solids. In rev-vdW-DF2's tests of this slab with Cl, CO and an adatom, a finer k-mesh than the energies' moved an energy of adsorption by up to 0.07 eV (5.8%), a wider cell (where the site was the same) by 0.02 eV (1.8%), and more held layers by 0.10 eV (8.0%), where the percentages are of those energies' mean size. The film is taken to be this form of the crystal, though it may grow in another, or be amorphous.", "method": "Plane-wave PAW DFT in our DFT code. rev-vdW-DF2 made the structures and vibrations, from starts that learned potentials proposed, and r²SCAN+rVV10, optB88-vdW and RPBE are single points on those structures. optB88-vdW is close kin to rev-vdW-DF2, so their agreement shows little. RPBE has no dispersion, so it binds large fragments too weakly, to the slab and to each other. A star marks what is adsorbed. Energies are electronic, with no zero-point energy unless they say so. PET-MAD ran with D3 dispersion. The slab is Al80Cu30, with its lowest 60 atoms held, in a cell of 1.83 nm² by 25 Å, with a dipole correction. Its k-mesh is 2×2 shifted for structures and 3×3 for energies, which are extrapolated from a Gaussian smearing of 0.2 eV. Each energy had a search for lower electronic states. rev-vdW-DF2's also tested for a magnet, and the other methods have spin only where it found one. Each layer is the lowest that was found with every copy whole and touching the slab, and with no atom of the slab over about 1.8 Å from its site. It has to repeat with the cell, so an order that doesn't fit is missed. Copies may not come within bonding distance, of about 1.25 single bonds, except by metal, Si or B atoms, or as bare P. Nothing here tests a layer against breaking up, or against a compound of the film. The cell holds only a few copies, and some counts can't pack evenly in it. So where the binding jumps, and by how much, depends on the cell as well as on the ligand. ", "known_errors": ["Against 9 binding energies of H, O and small molecules on Ru, Rh and Ir, derived from measurements, the mean absolute error was 0.33 eV (29% of the mean size) in rev-vdW-DF2, 0.49 (43%) in r²SCAN+rVV10, 0.33 (29%) in optB88-vdW and 0.29 (25%) in RPBE. In rev-vdW-DF2, all of them were too strong. RPBE's error is mostly that of NH₃ and two alkanes, which it binds too weakly or not at all. In rev-vdW-DF2, 7 differences between them of over 0.2 eV (0.61 on average) were 25% off, and 100% had the right sign. So rev-vdW-DF2 missed our pass mark (0.2 eV and 25%, with differences under 50% off and 85% right in sign). Trends between faces are barely tested. No measured case had a halogen, a precursor or a large ligand, or was on Mo or a compound.", "Against the 7 densest layers seen in vacuum on Ru and Rh, the mean absolute error was 0.10 of a layer (17% of the mean size) in rev-vdW-DF2, 0.14 (23%) in r²SCAN+rVV10, 0.10 (17%) in optB88-vdW and 0.08 (14%) in RPBE. Ours end where one more molecule binds by under 30 kT, partly at assumed temperatures, and Cl's and Br's were 56% and 31% too dense in rev-vdW-DF2, though slow sticking may limit the measured ones. Against 2 measured falls of binding with coverage on Ru, the mean absolute error was 0.18 eV (41% of the mean size) in rev-vdW-DF2, 0.15 (34%) in r²SCAN+rVV10, 0.18 (40%) in optB88-vdW and 0.07 (16%) in RPBE. So rev-vdW-DF2 met our pass mark (20% in the layers, and 0.2 eV and 50% in the falls). No measured case was of a large ligand, or on Mo or a compound.", "For 42 random fragments and faces, a search twice as long from another seed differed by 0.010 eV a copy on average over 216 counts (4% of their mean change with coverage), and 0.24 at worst, where no atom of the slab had moved by over 0.8 Å. Where one had, it was 0.037 eV a copy on average over 69 counts (11% of their mean change with coverage), and 0.23 at worst.", "In 54 random cases with no spin in the narrower cells, VASP's r²SCAN+rVV10 gave the changes in a copy's mean energy with coverage within 0.011 eV of this program's on average (2.4% of their mean size), and 0.05 eV at worst."], "search": "At each count the learned potential PET-MAD began 64 to 128 relaxations, of ordered and random arrangements and of changes to the lowest. Another learned potential also ranked the lowest, with short anneals. DFT relaxed up to 5 of each count, and a lower one may exist.", "reaction": "5 CH4(g) → (Cp)* + 7.5 H2(g)", "how_to_read": "A further copy's energy is the mean for those added since the row before. Structures have z from the clean slab's highest atom, and leave out H. Distances between copies leave out H.", "clean_face_in_rev-vdW-DF2": {"sides_Å": [[13.52, 0.0], [0.0, 13.52]], "repeats_of_its_smallest_cell": 5, "work_function_eV": 4.06, "highest_atoms_Å": "Al 4.99 8.20 -2.27; Al 10.39 10.90 -2.27; Al 2.28 0.08 -2.27; Al 7.69 2.79 -2.27; Al 13.09 5.49 -2.27; Al 8.20 8.53 -2.27; Al 0.09 11.23 -2.27; Al 5.49 0.42 -2.27; Al 10.90 3.12 -2.27; Al 2.79 5.83 -2.27; Al 5.32 4.98 -2.27; Al 10.73 7.69 -2.27; Al 2.62 10.39 -2.27; Al 8.02 13.09 -2.27; Al 13.43 2.28 -2.27; Al 8.53 5.32 -2.27; Al 0.42 8.02 -2.27; Al 5.83 10.73 -2.27; Al 11.23 13.43 -2.27; Al 3.12 2.62 -2.27; Cu 6.76 6.76 -0.96; Cu 12.16 9.46 -0.96; Cu 4.05 12.16 -0.96; Cu 9.46 1.35 -0.96; Cu 1.35 4.05 -0.96; Cu 2.70 8.11 -0.96; Cu 8.11 10.81 -0.96; Cu 0.00 0.00 -0.96; Cu 5.41 2.70 -0.96; Cu 10.81 5.41 -0.96; Al 9.05 6.87 0.00; Al 0.94 9.57 0.00; Al 6.34 12.28 0.00; Al 11.75 1.46 0.00; Al 3.64 4.16 0.00; Al 6.87 4.47 0.00; Al 12.27 7.17 0.00; Al 4.16 9.88 0.00; Al 9.57 12.58 0.00; Al 1.46 1.77 0.00; Al 6.65 9.05 0.00; Al 12.05 11.75 0.00; Al 3.94 0.94 0.00; Al 9.35 3.64 0.00; Al 1.24 6.34 0.00; Al 4.47 6.65 0.00; Al 9.88 9.35 0.00; Al 1.77 12.05 0.00; Al 7.18 1.24 0.00; Al 12.58 3.94 0.00"}, "layers": [{"copies": 1, "per_nm²": 0.5, "each_further_copy_eV": {"rev-vdW-DF2": 4.99, "r²SCAN+rVV10": 5.75, "optB88-vdW": 4.92, "RPBE": 6.25, "range": "1.33 eV, 24% of their mean size (0.83 eV without RPBE)", "signs": "agree"}, "in_rev-vdW-DF2": {"copies_by_their_bonds": {"C to 1 Al": 1}, "bonds_to_the_slab_Å": {"C–Al": "2.27"}, "mean_bader_charge_e": -0.7, "work_function_eV": 3.94, "largest_move_of_a_slab_atom_Å": 0.49, "structure_Å": "C 11.30 11.65 2.70; C 12.19 12.73 2.61; C 11.42 13.95 2.48; C 10.04 13.56 2.59; C 9.96 12.17 2.69"}}, {"copies": 2, "per_nm²": 1.1, "each_further_copy_eV": {"rev-vdW-DF2": 5.13, "r²SCAN+rVV10": 5.77, "optB88-vdW": 4.95, "RPBE": 6.64, "range": "1.69 eV, 30% of their mean size (0.82 eV without RPBE)", "signs": "agree"}, "mean_of_all_copies_eV": {"rev-vdW-DF2": 5.06, "r²SCAN+rVV10": 5.76, "optB88-vdW": 4.94, "RPBE": 6.44}, "in_rev-vdW-DF2": {"copies_by_their_bonds": {"C to 1 Al (×3)": 2}, "bonds_to_the_slab_Å": {"C–Al": "2.03 to 2.09"}, "to_the_nearest_other_copy_Å": "3.83", "mean_bader_charge_e": -1.79, "work_function_eV": 4.09, "largest_move_of_a_slab_atom_Å": 0.44, "structure_Å": "C 2.25 1.87 1.92; C 2.96 3.22 2.16; C 4.15 2.89 2.96; C 4.42 1.56 2.88; C 3.43 0.88 2.02; C -0.48 7.30 1.92; C 0.21 8.66 2.16; C 1.39 8.34 2.97; C 1.68 7.01 2.90; C 0.71 6.32 2.03"}}, {"copies": 3, "per_nm²": 1.6, "each_further_copy_eV": {"rev-vdW-DF2": 5.02, "r²SCAN+rVV10": 5.79, "optB88-vdW": 4.92, "RPBE": 6.45, "range": "1.53 eV, 28% of their mean size (0.87 eV without RPBE)", "signs": "agree"}, "mean_of_all_copies_eV": {"rev-vdW-DF2": 5.05, "r²SCAN+rVV10": 5.77, "optB88-vdW": 4.93, "RPBE": 6.45}, "in_rev-vdW-DF2": {"copies_by_their_bonds": {"C to 1 Al (×3)": 2, "C to 1 Al": 1}, "bonds_to_the_slab_Å": {"C–Al": "2.02 to 2.36"}, "to_the_nearest_other_copy_Å": "3.61 to 3.67", "mean_bader_charge_e": -1.46, "work_function_eV": 4.05, "largest_move_of_a_slab_atom_Å": 0.56, "structure_Å": "C 7.17 4.16 2.63; C 7.48 5.53 2.63; C 8.90 5.69 2.52; C 9.46 4.35 2.57; C 8.40 3.43 2.64; C 4.87 9.98 1.90; C 5.57 11.33 2.18; C 6.69 10.97 3.06; C 6.97 9.64 2.99; C 6.04 8.98 2.03; C 11.52 12.30 1.89; C 9.99 12.25 2.06; C 9.70 13.37 3.00; C 10.74 14.23 3.05; C 11.83 13.79 2.15"}}, {"copies": 4, "per_nm²": 2.2, "each_further_copy_eV": {"rev-vdW-DF2": 4.98, "r²SCAN+rVV10": 5.8, "optB88-vdW": 4.87, "RPBE": 6.36, "range": "1.49 eV, 27% of their mean size (0.93 eV without RPBE)", "signs": "agree"}, "mean_of_all_copies_eV": {"rev-vdW-DF2": 5.03, "r²SCAN+rVV10": 5.78, "optB88-vdW": 4.92, "RPBE": 6.42}, "in_rev-vdW-DF2": {"copies_by_their_bonds": {"C to 1 Al (×3)": 2, "C to 1 Al (×2)": 1, "C to 1 Al": 1}, "bonds_to_the_slab_Å": {"C–Al": "2.02 to 2.53"}, "to_the_nearest_other_copy_Å": "3.65 to 4.07", "mean_bader_charge_e": -1.28, "work_function_eV": 4.03, "largest_move_of_a_slab_atom_Å": 0.56, "structure_Å": "C 7.16 4.21 2.65; C 7.57 5.56 2.65; C 8.98 5.62 2.54; C 9.46 4.25 2.56; C 8.34 3.41 2.65; C 0.61 8.58 2.50; C 1.53 7.47 2.59; C 0.79 6.29 2.71; C -0.60 6.63 2.79; C -0.71 8.02 2.68; C 4.84 9.96 1.91; C 5.55 11.31 2.18; C 6.68 10.94 3.07; C 6.94 9.61 2.98; C 6.02 8.96 2.02; C 11.53 12.27 1.90; C 9.99 12.22 2.06; C 9.69 13.33 3.00; C 10.73 14.20 3.06; C 11.83 13.77 2.16"}}, {"copies": 5, "per_nm²": 2.7, "each_further_copy_eV": {"rev-vdW-DF2": 4.99, "r²SCAN+rVV10": 5.65, "optB88-vdW": 4.78, "RPBE": 6.7, "range": "1.92 eV, 35% of their mean size (0.87 eV without RPBE)", "signs": "agree"}, "mean_of_all_copies_eV": {"rev-vdW-DF2": 5.02, "r²SCAN+rVV10": 5.75, "optB88-vdW": 4.89, "RPBE": 6.48}, "in_rev-vdW-DF2": {"copies_by_their_bonds": {"C to 1 Al (×3)": 4, "C to 1 Al (×2)": 1}, "bonds_to_the_slab_Å": {"C–Al": "2.02 to 2.39"}, "to_the_nearest_other_copy_Å": "3.67 to 3.80", "mean_bader_charge_e": -1.61, "work_function_eV": 4.18, "largest_move_of_a_slab_atom_Å": 0.56, "structure_Å": "C 2.18 1.87 1.94; C 2.88 3.23 2.18; C 4.06 2.89 2.99; C 4.34 1.56 2.91; C 3.37 0.89 2.02; C -0.57 7.27 1.95; C 0.17 8.60 2.22; C 1.33 8.22 3.04; C 1.58 6.89 2.92; C 0.60 6.27 1.99; C 10.28 12.65 1.94; C 10.98 14.00 2.18; C 12.16 13.67 3.00; C 12.44 12.34 2.91; C 11.47 11.67 2.01; C 4.32 10.45 2.53; C 5.44 11.39 2.50; C 6.61 10.64 2.77; C 6.27 9.28 2.91; C 4.86 9.17 2.83; C 7.57 4.56 1.94; C 8.29 5.90 2.18; C 9.47 5.55 2.99; C 9.74 4.22 2.89; C 8.75 3.56 2.00"}}, {"copies": 6, "per_nm²": 3.3, "each_further_copy_eV": {"rev-vdW-DF2": 6.49, "r²SCAN+rVV10": 7.32, "optB88-vdW": 6.43, "RPBE": 8.13, "range": "1.70 eV, 24% of their mean size (0.89 eV without RPBE)", "signs": "agree"}, "mean_of_all_copies_eV": {"rev-vdW-DF2": 5.27, "r²SCAN+rVV10": 6.01, "optB88-vdW": 5.15, "RPBE": 6.75}, "in_rev-vdW-DF2": {"copies_by_their_bonds": {"C to 1 Al (×3)": 3, "C to 1 Al": 2, "C to 1 Al (×2)": 1}, "bonds_to_the_slab_Å": {"C–Al": "2.02 to 2.54"}, "to_the_nearest_other_copy_Å": "3.22 to 3.52", "mean_bader_charge_e": -1.12, "work_function_eV": 4.12, "largest_move_of_a_slab_atom_Å": 0.59, "structure_Å": "C 10.08 6.31 2.96; C 11.15 5.43 3.22; C 10.73 4.13 2.92; C 9.41 4.17 2.40; C 8.99 5.58 2.42; C 6.17 -0.38 1.90; C 4.79 0.28 2.16; C 5.11 1.41 3.05; C 6.42 1.73 2.99; C 7.13 0.83 2.05; C 10.28 12.71 1.83; C 10.95 14.08 2.11; C 12.01 13.76 3.09; C 12.31 12.43 3.05; C 11.47 11.74 2.04; C 1.76 11.16 2.05; C 3.04 10.60 2.41; C 2.89 9.24 2.70; C 1.51 8.91 2.61; C 0.80 10.06 2.20; C 2.51 5.46 2.51; C 3.15 4.16 2.44; C 2.13 3.20 2.74; C 0.91 3.86 2.89; C 1.15 5.25 2.76; C 6.49 10.12 4.07; C 5.82 8.85 4.17; C 6.36 7.99 3.23; C 7.39 8.71 2.48; C 7.46 10.04 3.09"}}, {"copies": 7, "per_nm²": 3.8, "each_further_copy_eV": {"rev-vdW-DF2": 6.19, "r²SCAN+rVV10": 6.89, "optB88-vdW": 5.97, "RPBE": 8.1, "range": "2.13 eV, 31% of their mean size (0.92 eV without RPBE)", "signs": "agree"}, "mean_of_all_copies_eV": {"rev-vdW-DF2": 5.4, "r²SCAN+rVV10": 6.14, "optB88-vdW": 5.26, "RPBE": 6.94}, "in_rev-vdW-DF2": {"copies_by_their_bonds": {"C to 1 Al (×3)": 3, "C to 1 Al (×2)": 2, "C to 1 Al": 2}, "bonds_to_the_slab_Å": {"C–Al": "2.04 to 2.42"}, "to_the_nearest_other_copy_Å": "3.19 to 3.60", "mean_bader_charge_e": -1.18, "work_function_eV": 4.17, "largest_move_of_a_slab_atom_Å": 0.78, "structure_Å": "C 4.61 5.59 1.69; C 6.00 5.10 2.02; C 5.83 3.98 2.94; C 4.52 3.59 2.97; C 3.72 4.43 2.09; C 10.88 9.04 2.78; C 10.63 10.33 2.30; C 11.90 11.08 2.30; C 12.88 10.13 2.83; C 12.26 8.92 3.08; C 5.06 10.01 1.88; C 5.69 11.40 2.15; C 6.83 11.11 3.05; C 7.14 9.79 3.03; C 6.26 9.06 2.09; C 0.73 5.70 3.18; C 1.32 6.81 2.42; C 2.41 7.30 3.26; C 2.50 6.51 4.39; C 1.46 5.51 4.32; C 10.59 2.12 2.72; C 10.92 0.80 2.36; C 9.68 0.00 2.39; C 8.64 0.93 2.78; C 9.19 2.21 2.93; C 9.55 6.64 4.66; C 8.60 6.54 3.68; C 9.20 5.91 2.49; C 10.58 5.63 2.90; C 10.78 6.07 4.18; C 2.99 0.79 1.87; C 2.37 -0.61 2.16; C 1.26 -0.33 3.09; C 0.92 0.98 3.07; C 1.77 1.72 2.11"}}, {"copies": 8, "per_nm²": 4.4, "mean_of_all_copies_eV": {"rev-vdW-DF2": 5.5, "r²SCAN+rVV10": 6.22, "optB88-vdW": 5.37, "RPBE": 7.07}, "in_rev-vdW-DF2": {"copies_by_their_bonds": {"C to 1 Al (×3)": 4, "C to 1 Al": 4}, "bonds_to_the_slab_Å": {"C–Al": "2.02 to 2.51"}, "to_the_nearest_other_copy_Å": "3.13 to 3.31", "mean_bader_charge_e": -1.01, "work_function_eV": 4.2, "largest_move_of_a_slab_atom_Å": 0.87, "structure_Å": "C 13.79 6.11 1.66; C 13.21 4.73 2.04; C 12.30 5.03 3.15; C 12.00 6.35 3.20; C 12.69 7.09 2.12; C 1.15 10.21 1.93; C -0.21 10.60 2.22; C -0.26 11.97 2.49; C 1.09 12.47 2.47; C 1.95 11.41 2.14; C 7.43 5.71 2.57; C 8.82 5.84 2.46; C 9.36 4.55 2.19; C 8.30 3.63 2.04; C 7.05 4.36 2.24; C 3.77 2.85 4.57; C 2.67 2.02 4.14; C 2.17 2.54 2.96; C 2.96 3.72 2.57; C 3.94 3.87 3.66; C 9.50 8.65 4.36; C 8.17 8.87 3.87; C 8.24 9.78 2.84; C 9.64 10.14 2.59; C 10.38 9.41 3.63; C 3.76 9.26 3.78; C 4.69 8.66 2.96; C 4.27 7.28 2.68; C 3.05 7.11 3.48; C 2.75 8.30 4.10; C 11.86 0.64 4.45; C 10.61 0.01 4.10; C 10.18 0.53 2.91; C 11.19 1.48 2.40; C 12.21 1.52 3.46; C 5.73 -1.24 2.98; C 4.80 -0.25 3.04; C 5.13 0.85 2.11; C 6.62 0.62 1.79; C 6.76 -0.91 1.97"}}, {"copies": 9, "per_nm²": 4.9, "mean_of_all_copies_eV": {"rev-vdW-DF2": 5.71, "r²SCAN+rVV10": 6.47, "optB88-vdW": 5.57, "RPBE": 7.36}, "in_rev-vdW-DF2": {"copies_by_their_bonds": {"C to 1 Al": 5, "C to 1 Al (×3)": 4}, "bonds_to_the_slab_Å": {"C–Al": "1.99 to 2.53"}, "to_the_nearest_other_copy_Å": "3.02 to 3.21", "mean_bader_charge_e": -1.03, "work_function_eV": 4.39, "largest_move_of_a_slab_atom_Å": 0.93, "structure_Å": "C 6.71 8.20 2.96; C 5.66 7.34 3.01; C 4.58 7.77 2.13; C 4.93 9.20 1.76; C 6.43 9.27 2.02; C 3.70 0.68 3.32; C 2.68 -0.22 3.37; C 1.81 -0.09 2.20; C 2.17 1.29 1.65; C 3.63 1.46 2.08; C 11.98 11.00 3.22; C 10.88 10.19 3.26; C 9.95 10.52 2.18; C 10.40 11.92 1.72; C 11.88 11.93 2.09; C 8.54 3.82 1.78; C 8.17 2.49 2.21; C 6.86 2.48 2.67; C 6.36 3.81 2.61; C 7.35 4.65 2.06; C 2.76 4.12 4.67; C 1.49 3.67 4.16; C 1.36 4.12 2.87; C 2.58 4.85 2.47; C 3.39 4.85 3.70; C 15.95 9.46 4.29; C 15.61 8.06 4.34; C 14.69 7.79 3.35; C 14.42 9.02 2.60; C 15.23 10.04 3.28; C 12.71 0.82 4.31; C 11.39 0.39 4.66; C 10.50 0.91 3.75; C 11.24 1.67 2.74; C 12.62 1.62 3.20; C 11.85 5.70 3.20; C 10.78 5.16 3.87; C 9.66 6.06 3.75; C 10.04 7.13 2.99; C 11.45 6.97 2.59; C 7.65 11.95 4.23; C 6.40 11.33 4.60; C 5.46 11.62 3.65; C 6.07 12.42 2.59; C 7.44 12.65 3.06"}}, {"copies": 10, "per_nm²": 5.5, "mean_of_all_copies_eV": {"rev-vdW-DF2": 5.98, "r²SCAN+rVV10": 6.74, "optB88-vdW": 5.84, "RPBE": 7.64}, "in_rev-vdW-DF2": {"copies_by_their_bonds": {"C to 1 Al": 6, "C to 1 Al (×2)": 4}, "bonds_to_the_slab_Å": {"C–Al": "2.01 to 2.26"}, "to_the_nearest_other_copy_Å": "2.82 to 3.08", "mean_bader_charge_e": -0.75, "work_function_eV": 4.0, "largest_move_of_a_slab_atom_Å": 1.03, "structure_Å": "C 2.66 2.72 4.27; C 1.46 2.37 3.65; C 1.37 2.97 2.37; C 2.59 3.83 2.23; C 3.34 3.60 3.44; C 11.22 -0.04 4.11; C 10.19 -0.76 3.49; C 9.84 -0.12 2.26; C 10.71 1.08 2.16; C 11.54 1.06 3.33; C 6.50 11.24 4.13; C 5.17 11.78 4.07; C 5.04 12.47 2.89; C 6.30 12.39 2.15; C 7.18 11.60 3.00; C 3.02 9.56 3.46; C 2.00 8.66 3.82; C 0.99 8.75 2.89; C 1.31 9.75 1.90; C 2.69 10.21 2.26; C 8.62 4.96 3.93; C 7.31 4.74 3.48; C 7.06 5.51 2.32; C 8.26 6.38 2.13; C 9.19 5.95 3.14; C 7.08 1.29 4.64; C 7.95 1.64 3.65; C 7.19 2.05 2.46; C 5.78 1.97 2.89; C 5.74 1.49 4.17; C 1.58 12.27 4.69; C 2.03 13.10 3.70; C 1.11 13.03 2.55; C 0.04 12.12 3.01; C 0.35 11.66 4.26; C 11.34 8.69 3.99; C 11.44 9.37 2.80; C 10.10 9.73 2.33; C 9.21 9.24 3.38; C 9.95 8.62 4.35; C 5.90 7.73 4.23; C 5.64 8.18 2.96; C 4.52 7.42 2.40; C 4.09 6.56 3.50; C 4.93 6.72 4.56; C 12.51 4.28 4.55; C 13.62 5.18 4.33; C 13.54 5.66 3.05; C 12.39 5.05 2.37; C 11.76 4.21 3.40"}}], "denser_layers": "With 11 copies PET-MAD's relaxations left no such layer: two copies came within bonding distance (19 starts); one of the slab's atoms left its site (8 starts); a copy rose out of contact with the slab (5 starts). DFT didn't try that count. So the last row is where the search ended, and a real layer may saturate before or after it.", "unevenness": "In rev-vdW-DF2 these counts lie above patches of a thinner and a denser layer: 6 (0.20 eV a cell). Either the copies gather into islands, or the denser layer rebuilds the face, or the cell or the search missed a lower arrangement.", "whether_the_methods_agree_on_further_copies": {"margin_eV": 0.05, "on_each_member's_sign": {"agree": 7, "disagree": 0}, "on_each_pair's_order": {"agree": 10, "disagree": 5, "too_close_to_tell": 6}}, "doubts": ["Some of these results are doubtful; see the notes after them."], "notes_on_the_results": {"doubts": ["With 8, 9, 10 in the cell, atoms of the slab move by up to 1.0 Å, which the listed structures don't show. So those energies include a lifting of atoms or a rebuilding of the face, which wasn't searched for itself. They can lie several eV a cell above the lowest, so no further copy's energy is listed between such a row and the next."]}, "run_times": ["a search for a fragment's layers with the learned potential PET-MAD (260 atoms): 10,960 s on 16 vCPUs (AMD EPYC).", "anneals by molecular dynamics, and relaxations with a learned potential, and not DFT, 10 runs (120 to 210 atoms): 31 to 111 s each on one shared H100.", "relaxations with a learned potential, and not DFT, 10 runs (120 to 210 atoms): 1 to 4 s each on one shared H100.", "rev-vdW-DF2 relaxation of a slab in our DFT code, 43 runs (110 to 210 atoms): 31 to 889 s each on 16 vCPUs (AMD EPYC, Intel Xeon).", "rev-vdW-DF2 single point on a slab in our DFT code, with a search for lower electronic states, 11 runs (110 to 200 atoms): 31 to 512 s each on 16 vCPUs (AMD EPYC).", "r²SCAN+rVV10 single point on a slab in our DFT code, with a search for lower electronic states, 10 runs (110 to 200 atoms): 165 to 481 s each on 16 vCPUs (AMD EPYC, Intel Xeon).", "optB88-vdW single point on a slab in our DFT code, with a search for lower electronic states, 10 runs (110 to 200 atoms): 66 to 156 s each on 16 vCPUs (AMD EPYC).", "RPBE single point on a slab in our DFT code, with a search for lower electronic states, 10 runs (110 to 200 atoms): 41 to 194 s each on 16 vCPUs (AMD EPYC, Intel Xeon).", "rev-vdW-DF2 single point on a slab in our DFT code, with a search for lower electronic states (210 atoms): 169 s on 32 vCPUs (AMD EPYC).", "r²SCAN+rVV10 single point on a slab in our DFT code, with a search for lower electronic states (210 atoms): 224 s on 32 vCPUs (AMD EPYC).", "optB88-vdW single point on a slab in our DFT code, with a search for lower electronic states (210 atoms): 66 s on 32 vCPUs (AMD EPYC).", "RPBE single point on a slab in our DFT code, with a search for lower electronic states (210 atoms): 65 s on 32 vCPUs (AMD EPYC)."]}